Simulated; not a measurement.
{"film": "amorphous SiOₓ with x = 1.5", "guest": "Li", "method": "Plane-wave PAW DFT in our DFT code, at Γ, in fixed periodic cells with one added atom of the guest. Many starts were proposed by a learned potential, and r²SCAN found every structure here, with a cutoff of 330 eV, coarse grids and a held total spin. Energies are single points at those structures, with a free spin and the program's search for lower electronic states, in r²SCAN, r²SCAN+rVV10 and PBEsol at 570 eV, and in HSE06 and DD-PBE0 at 510 eV. (The cutoffs are smooth, and the program's warnings quote their upper ends, 10% higher.) Another method may prefer another site, spin or path than r²SCAN's. DD-PBE0 is PBE0 with 1/ε∞ of exact exchange, here 0.39. A full shell with a wide gap was tested for a magnetic state only in r²SCAN. There is no spin–orbit coupling, and no thermal or zero-point term. A cell's highest filled and lowest empty Kohn–Sham levels are given where they lie at the guest, shifted for its images, which can put them outside the gap.", "cells": "The film is modelled by 5 periodic cells, with no surface, which were chosen from 12 for a low energy and a wide gap. Each was built from chosen groups, with no dangling bond, by Wooten, Winer and Weaire's bond switching on our own rough springs, at a chosen 2.2 g/cm³, so its chemistry is assumed, and a deposited film has more defects. The learned potential PET-MAD-S 1.6 then relaxed each, with or without a brief anneal, and kept whichever of 60 or more local disturbances lowered it, and r²SCAN+rVV10 relaxed it to zero stress. This record uses 2 of them.", "check_against_measurements": "We found no measured energy of solution or charge level to check these against. Ten ions' bonds in silica, two silicate glasses and As₂Se₃ were a mean of 3.7% from those in X-ray absorption, and mostly too long, which missed our mark of 3%. The measured ions have compensating charges nearby, which these lack, and six are in a glass of another composition.", "known_errors": "Cells scatter by a median 0.14 eV, and in 10 trials another seed's first search moved the stablest energy by a mean of 0.15 eV (each about 6% of a typical one), and at worst by 0.65 eV. In cells four times as large, 9 energies at charge +1 moved by a mean of 0.02 eV (about 1%), 16 at +2 by 0.10 eV (2%), and 10 at higher charges by 0.25 eV (5%), and at worst by 0.53 eV. About a tenth of charged sites have a potential that is centred away from the guest, and can be further off. VASP's r²SCAN, at the same structures, differed from 21 energies of solution by a mean of 0.04 eV (1.5%). A search twice as hard found a site over 0.1 eV lower for 16 of 81 charges, and ended that much higher for 3. Real films have rarer and deeper sites, and other defects, than a few small cells do, and their density may differ.", "film_alone": {"atoms_in_a_cell": {"Si": 44, "O": 66}, "density_g_per_cm3": 2.22, "r²SCAN_permittivity_at_Γ_as_a_median_of_three_cells": {"static": 4.45, "optical": 2.58}, "gap_at_Γ_eV": {"r²SCAN": 3.25, "r²SCAN+rVV10": 3.2, "PBEsol": 2.83, "HSE06": 4.02, "DD-PBE0": 5.84}}, "definitions": "An energy of solution is that of moving one atom from its own crystal (bcc Li, relaxed in each semilocal method on a dense mesh), or from the vacuum, to the lowest site found in a cell. Any electrons go to or from the middle of that method's gap. A real contact sets another Fermi level, and each eV higher adds the charge × 1 eV, so a negative energy needn't mean that the metal dissolves. A charge is the whole cell's, and needn't be the guest's oxidation state. Its images are corrected by Kumagai and Oba's scheme. Charges from 0 to +1 were tried. A learned potential relaxed over 100 starts in a cell, in its voids and its bonds, and at each charge r²SCAN relaxed the lowest few and some others. The guest replaces no atom, so a slow reaction with the film could end lower. A charge has values only if r²SCAN leaves no loose electron, hole or spin in the film in at least half of the cells, though the film's own bonds may take up or give a pair of electrons. A level under 0 or over the gap lies in a band. Two of the film's atoms count as bonded up to 0.33 Å over their covalent radii's sum, unless both are Si, Ge, B or P and they share two or more N, O or C neighbours. A bond is listed as broken or made only if their distance also changes by over 0.5 Å, and a metal's contacts with metals, Si or Ge aren't listed.", "stablest_charge_at_mid-gap": {"r²SCAN": "+1", "r²SCAN+rVV10": "+1", "PBEsol": "+1", "HSE06": "+1", "DD-PBE0": "+1"}, "its_mean_energy_of_solution_eV": {"from_its_crystal": {"r²SCAN": -1.0, "r²SCAN+rVV10": -1.06, "PBEsol": -0.98}, "from_the_free_atom": {"r²SCAN": -2.58, "r²SCAN+rVV10": -2.68, "PBEsol": -2.66, "HSE06": -2.57, "DD-PBE0": -2.64}}, "references'_moments_μB": {"the_free_atom": 1.0}, "methods_agree_on": {"the_sign_from_its_crystal": true, "the_sign_from_the_free_atom": true}, "by_charge": {"+1": {"mean_from_its_crystal_eV": {"r²SCAN": -1.0, "r²SCAN+rVV10": -1.06, "PBEsol": -0.98}, "mean_from_the_free_atom_eV": {"r²SCAN": -2.58, "r²SCAN+rVV10": -2.68, "PBEsol": -2.66, "HSE06": -2.57, "DD-PBE0": -2.64}, "r²SCAN_lowest_sites": {"cell 1": {"from_its_crystal_eV": -1.23, "charge_correction_in_that_eV": 0.36, "film's_bonds_changed": "none", "neighbours_Å": "O 1.91, O 1.96, O 1.96, O 2.18", "cell's_moment_μB": 0, "atoms_within_3.6_Å_of_the_guest_xyz": "O 0.51 -1.48 1.10; O -0.40 -0.73 -1.77; O 0.93 1.60 0.66; O -2.07 0.60 -0.33; Si -2.08 -0.54 -1.56; Si 0.11 2.94 0.04; Si 1.83 -1.10 2.07; Si 1.96 1.24 1.96; Si -2.08 2.26 -0.33; Si -0.14 -3.01 1.06; Si 0.44 -1.39 -3.06; O -1.61 -2.97 0.43"}, "cell 2": {"from_its_crystal_eV": -0.77, "charge_correction_in_that_eV": 0.36, "film's_bonds_changed": "none", "neighbours_Å": "O 1.98, O 2.00, O 2.02, O 2.24, O 2.32", "cell's_moment_μB": 0, "atoms_within_3.6_Å_of_the_guest_xyz": "O -1.50 0.35 1.26; O 1.97 -0.33 0.03; O 0.48 -0.11 -1.96; O -0.72 2.07 -0.43; O -1.37 -1.87 0.01; Si 2.08 -0.14 -1.60; Si -1.64 1.96 0.93; Si -2.22 -1.13 1.21; Si -0.65 -0.91 -2.87; Si -1.25 -2.61 -1.46; Si 2.85 -1.18 1.14; O 1.73 -2.19 1.76; Si -0.10 3.19 -1.51; O 2.70 1.30 -1.90"}}}}, "charges_with_no_value": {"0": "In r²SCAN an electron lies in the film, away from the guest, in most or all of the cells."}, "run_times": ["the guest's starting places, by geometry alone, 2 runs: 9 to 10 s each on 4 vCPUs (AMD EPYC).", "relaxations with a learned potential, and not DFT, 8 runs (111 atoms): 7 to 24 s each on one shared H100.", "relaxations at each charge, in r²SCAN at the searches' cutoff, in our DFT code, 2 runs (111 atoms): 1,820 to 1,946 s each on 8 vCPUs (Intel Xeon).", "single points in r²SCAN, then r²SCAN+rVV10, then PBEsol, with the search for lower states, in our DFT code, 4 runs (110 to 111 atoms): 56 to 160 s each on 8 vCPUs (AMD EPYC, Intel Xeon).", "single points in HSE06, then DD-PBE0, with the search for lower states, in our DFT code, 2 runs (110 atoms): 13 to 14 s each on one H200.", "single points in HSE06, then DD-PBE0, with the search for lower states, in our DFT code, 2 runs (111 atoms): 14 to 18 s each on one H100.", "relaxations of the film with the guest taken out, in r²SCAN at the searches' cutoff, in our DFT code, 2 runs (110 atoms): 59 to 63 s each on 4 vCPUs (Intel Xeon).", "the free atom in r²SCAN, in our DFT code (1 atoms): 29 s on 8 vCPUs (AMD EPYC).", "the free atom in r²SCAN+rVV10, in our DFT code (1 atoms): 35 s on 8 vCPUs (AMD EPYC).", "the free atom in PBEsol, in our DFT code (1 atoms): 17 s on 8 vCPUs (AMD EPYC).", "the free atom in HSE06, in our DFT code (1 atoms): 22 s on 8 vCPUs (AMD EPYC).", "the free atom in DD-PBE0, in our DFT code (1 atoms): 51 s on 8 vCPUs (AMD EPYC).", "the guest's own crystal, relaxed in r²SCAN, in our DFT code (1 atoms): 8 s on 8 vCPUs (AMD EPYC).", "the guest's own crystal, relaxed in r²SCAN+rVV10, in our DFT code (1 atoms): 10 s on 8 vCPUs (AMD EPYC).", "the guest's own crystal, relaxed in PBEsol, in our DFT code (1 atoms): 7 s on 8 vCPUs (AMD EPYC)."]}